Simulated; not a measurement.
{"formula": "Cs3SrCr2Br9", "space_group": "P-3m1", "property": "plasma frequency and Fermi velocity", "method": {"name": "r²SCAN+U+rVV10 (U = 1 eV on Cr)", "program": "The DFT code and BoltzTraP2 26.3.1", "known_error": "In our tests on 28 metals, its plasma frequencies missed the measured ones by 13% in the median and were mostly too high, most of all in the magnets Fe and FeSn, at 1.7 and 2.6 times the measured."}, "notes": ["BoltzTraP2 interpolated the bands from 131 irreducible k-points. The sums over the Fermi surface are at 300 K, without spin–orbit coupling. The plasma frequency is Drude's, unscreened. All electrons are taken to have one mean free path λ, which isn't calculated. Correlations that make electrons heavier are left out.", "These figures depend on the U, and this method can leave a real Mott insulator metallic.", "These are the figures of the magnetic order that is given, and can change much with that order.", "The remaining notes are on the crystal's structure and ground state.", "r²SCAN+U+rVV10 can choose the wrong magnetic order, or give one to a crystal that really has none."], "caution": "Some of these results are doubtful; see the notes after them.", "values": {"plasma_frequency_eV": 0.4, "rms_fermi_velocity_1e5_m_per_s": 1.92, "resistivity_times_mean_free_path_1e-16_ohm_m2": 635, "lowest_plasma_frequency_eV": 0.17, "highest_plasma_frequency_eV": 0.47, "resistivity_times_mean_free_path_along_best_axis_1e-16_ohm_m2": 455, "resistivity_times_mean_free_path_along_worst_axis_1e-16_ohm_m2": null, "spin_polarisation_of_current_percent": 100}, "structure": {"cell": {"a": 7.74, "c": 9.551}, "sites": [["Cs", "1a", 0, 0, 0], ["Cs", "2d", "1/3", "2/3", 0.3281], ["Sr", "1b", 0, 0, 0.5], ["Cr", "2d", "1/3", "2/3", 0.8484], ["Br", "3e", 0.5, 0, 0], ["Br", "6i", 0.1757, 0.8243, 0.6842]], "relaxed_in": "r²SCAN+U+rVV10 (U = 1 eV on Cr)", "starting_structure": "a calculated one from the Alexandria database"}, "ground_state": {"method": "r²SCAN+U+rVV10", "program": "dft", "energy_above_hull_meV_per_atom": 42, "magnetic_order": "ferromagnetic", "kind_of_order_is_decided_in_this_method": false}, "notes_on_the_results": {"notes": ["The plasma frequency is 0.47 eV in the ab plane and 0.17 along c, with a root mean square of 0.40.", "The resistivity times λ is 455 × 10⁻¹⁶ Ω m² in the ab plane and 3000 along c, with a harmonic mean of 635. A product of over 999 isn't given as a value, since it is only rough, and the k-mesh's noise can make it far too low.", "The mean plasma frequency is 0.40 eV for the majority spin and 0.00 eV for the minority spin, which add in squares. In these sums the two spins have 0.05 and 0.00 states per eV and atom. With one relaxation time, the current's spin polarisation is 100%, in favour of the majority spin.", "A plasma frequency under 0.2 eV may be mostly the k-mesh's noise.", "In this method it has few carriers, whose number rests on a slight overlap of the bands, so these figures are only rough.", "The remaining notes are on the crystal's structure and ground state.", "The magnetic order is undecided, since the lowest states are too close to rank with confidence.", "The Cr ions lie on a symmetry axis and, by a rough count from the net moment, may have their d level partly filled, and no run started from a Jahn–Teller distortion that alternates from ion to ion. So r²SCAN+U+rVV10 could have missed a gap that needs such a distortion, or an order of the orbitals or charges.", "The crystal comes out as a metal with its U, which suits insulators: a U favours moments, and an order of charges or orbitals that would open a gap can be missed."]}, "run_times": {"this_property": ["r²SCAN+U+rVV10 single point with band energies, 5 runs (15 atoms, 384 k-points, spin-polarised): from 36 s (bands at 24 k-points) to 87 s (bands at 320 k-points) on 16 vCPUs (Intel Xeon), summing to 5.4 min.", "BoltzTraP2, band interpolation and Boltzmann transport, 3 runs (15 atoms, 3 bands): from 2 s (24 irreducible k-points) to 2 s (131 irreducible k-points) on 4 vCPUs (AMD EPYC), summing to 6 s.", "Together these used 87 vCPU-minutes."]}}